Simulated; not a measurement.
{"material": "amorphous SiO₂/largely crystalline HfO₂ with an oxide layer of 50% Ce and 50% Sr", "family": "dipole layers between amorphous silica and largely crystalline hafnia", "design": {"dopant": "Sr", "codopant": "Ce", "share": 50}, "added_cations_1e14_per_cm2": {"Ce": 3.63, "Sr": 3.63}, "method": "Learned potentials made this structure. NEP89 quenched the two films, and PET-MAD relaxed them, and then, with every mass set to 25 u, melted the middle of the stack at 5000 K, held it at 3200 K for 4.5 ps, cooled it to 1400 K in 9 ps and then to 100 K, and relaxed it. r²SCAN at 500 eV (PAW, Γ point, dipole correction) then relaxed it for up to 12 steps, towards 0.12 eV/Å. Atoms tagged 0 stayed where the potentials put them, and those tagged 2 moved as one body. The undoped stacks' and crystalline oxides' values were calculated beforehand in the DFT code, with the same PAW files. A threshold shift is the vacuum step of a blank, which is the same stack with a layer of HfO₂, less this stack's.", "check_against_measurements": "This method missed its check: for six elements, differences between mean shifts were 0.32 V off, where 0.25 was allowed and predicting no change gives 0.44. That supports a large change's direction, and not its size. The other quantities are unchecked. No measured shift was compared for Ce. Measured with Sr alone, in other stacks: the most negative of five caps of unknown dose (Kirsch et al., Applied Physics Letters, 2008), whose shifts were 0.25 to 0.6 V in size (Sivasubramani et al., VLSI Symposium 2007).", "limits": "There is no silicon channel, gate metal or fixed charge, and the layer was put at the interface by hand. The potentials have no explicit long-range electrostatics. PET-MAD's energies favour large dipoles more than r²SCAN's do, so it probably exaggerates differences between layers. The slab's free faces can set its gap. The melt's height is fixed by an assumed volume for each oxide, which the added thickness mostly repeats.", "note": "This is one small glass. Its step scatters from glass to glass by 0.6 to 1.2 V, depending on the layer, so only the mean of many is a prediction. A state's shares are as the DFT code divides it among the atoms, and another division would give other shares.", "zero_of_the_shifts": "The blank only adds HfO₂ to HfO₂, which should shift nothing, yet its vacuum step lies 0.26 ± 0.05 V from that of the stack with no layer, for an unknown cause. So the zero of these shifts is unsure by about that much, and those from the blank were mostly more negative than the measured ones.", "threshold_shift_of_all_cells_V": {"mean": -0.709, "standard_error": 0.071, "cells": 123, "mean_from_the_stack_with_no_layer": -0.44}, "r2SCAN": {"vacuum_step_hafnia_less_silica_eV": -0.059, "slab_gap_eV": 1.494, "highest_filled_state_shares": {"O": 0.92, "Si": 0.0, "Hf": 0.04, "Ce": 0.03, "Sr": 0.01}, "lowest_empty_state_shares": {"O": 0.04, "Si": 0.0, "Hf": 0.0, "Ce": 0.96, "Sr": 0.0}, "threshold_shift_V": -1.434, "largest_force_left_eV_per_angstrom": 0.063, "dopants": {"Ce": {"effective_coordination_number": 3.98, "oxygen_bond_angstrom": 2.153, "share_of_its_oxygens_on_Si": 0.56, "share_of_its_oxygens_on_Hf": 0.38}, "Sr": {"effective_coordination_number": 4.96, "oxygen_bond_angstrom": 2.495, "share_of_its_oxygens_on_Si": 0.69, "share_of_its_oxygens_on_Hf": 0.25}}, "Si_O_Si_bridges": 40, "oxygens_on_one_Si": 16, "O_O_bonds": 0}, "HSE06_on_that_structure": {"vacuum_step_hafnia_less_silica_eV": -0.114, "slab_gap_eV": 2.943}, "structure_from_the_learned_potentials": {"cell_angstrom": [10.5, 10.5, 29.0], "elements": "O Si Si O O Si Si O O Si O O Si O O O O O Si O O O O O O O O O Si O O Si O O O Si Si O O O Si O O O Si O O Si O O Si Si Si O Si O O O O Si O O Si Si Si O Si Si O O O O Hf Hf O Hf Hf O O O Hf Hf O O O O O O O O O O Hf O O O Hf Hf Hf O O O O O O Hf O Hf O O O O O O O O O Hf Hf Hf O O O Hf O O O Hf O O Hf Hf Hf O O Hf O O Hf O O Hf O Hf Ce O Sr O Sr O O O O O Ce O Ce O O Sr Ce O O Sr", "tags": "10001011111010010011000010101010111011110000100001011100011010100010011012111211221212221212222112122111222112121122222121111112121121222211112211111111111111111111", "positions_angstrom": [[0.093, 10.407, 9.953], [2.773, 7.508, 5.903], [5.548, 6.995, 6.707], [3.584, 1.217, 7.648], [2.477, 0.804, 10.018], [3.217, 6.475, 8.413], [10.18, 6.557, 9.98], [8.13, 1.636, 18.353], [5.041, 0.75, 9.963], [6.421, 0.226, 10.656], [0.677, 2.009, 11.487], [2.497, 7.604, 7.502], [3.4, 4.624, 13.585], [8.548, 8.969, 5.745], [0.393, 4.509, 6.482], [4.975, 6.738, 15.403], [6.854, 7.806, 7.219], [10.115, 5.268, 8.844], [3.732, 1.424, 9.276], [6.189, 9.365, 11.426], [9.142, 8.653, 8.315], [6.147, 5.694, 5.945], [2.276, 0.732, 5.515], [8.913, 0.657, 7.282], [3.461, 4.854, 11.966], [10.33, 0.14, 5.138], [1.605, 10.138, 12.329], [8.212, 4.478, 7.189], [1.225, 0.518, 11.057], [4.796, 1.503, 5.365], [8.681, 6.951, 10.48], [2.027, 4.667, 6.435], [3.119, 6.698, 10.003], [3.931, 3.027, 9.536], [5.226, 5.336, 10.105], [0.05, 9.358, 8.736], [5.295, 3.874, 9.406], [9.879, 0.204, 16.357], [7.314, 1.286, 11.516], [4.938, 4.386, 14.251], [6.69, 4.342, 6.646], [7.545, 0.778, 5.022], [4.416, 7.71, 5.751], [2.776, 3.269, 6.026], [9.012, 5.937, 14.945], [5.593, 3.934, 7.788], [2.401, 5.958, 5.467], [9.656, 5.201, 7.297], [9.346, 6.672, 6.686], [6.268, 8.9, 14.097], [8.824, 0.057, 5.75], [4.14, 6.043, 11.116], [3.709, 7.381, 16.269], [0.544, 7.869, 9.423], [1.202, 10.078, 5.843], [2.55, 5.073, 7.923], [4.798, 6.534, 8.067], [0.492, 5.788, 11.168], [6.452, 3.294, 10.312], [6.364, 1.635, 5.779], [8.424, 2.271, 9.257], [6.475, 1.238, 7.361], [7.85, 2.648, 10.766], [3.366, 1.736, 6.132], [7.773, 1.135, 8.344], [0.888, 9.844, 7.433], [5.867, 5.379, 15.256], [8.456, 7.984, 7.011], [6.737, 3.186, 5.534], [4.97, 7.111, 11.946], [7.336, 10.39, 9.32], [1.851, 8.677, 5.249], [4.495, 3.304, 19.84], [4.513, 2.225, 23.553], [2.337, 3.392, 13.765], [8.087, 3.02, 19.898], [2.78, 0.77, 18.433], [2.762, 1.077, 23.977], [2.389, 6.466, 16.708], [4.239, 7.486, 17.847], [2.76, 10.143, 22.449], [6.266, 10.141, 22.448], [2.785, 2.139, 19.993], [4.513, 3.478, 21.971], [1.228, 9.841, 18.265], [6.265, 8.768, 23.918], [9.763, 8.767, 23.929], [8.024, 8.73, 21.966], [8.05, 4.389, 18.441], [2.761, 6.329, 23.978], [4.255, 0.623, 13.934], [4.513, 0.754, 22.162], [9.76, 4.888, 22.454], [8.012, 6.006, 22.158], [6.264, 1.076, 23.976], [2.785, 9.957, 20.315], [9.722, 5.626, 18.468], [4.512, 7.476, 23.549], [9.92, 0.607, 18.252], [1.005, 8.73, 21.966], [8.015, 3.48, 21.969], [9.858, 2.021, 20.142], [6.32, 4.604, 20.328], [0.606, 7.021, 18.959], [1.012, 0.757, 22.16], [2.76, 4.889, 22.456], [4.512, 6.003, 22.163], [6.231, 0.762, 18.395], [6.217, 2.119, 19.985], [6.264, 3.518, 23.924], [6.242, 9.901, 20.309], [8.015, 0.757, 22.157], [9.709, 9.582, 20.059], [9.83, 4.626, 20.295], [1.012, 3.479, 21.973], [2.759, 8.769, 23.917], [6.263, 6.328, 23.976], [8.015, 2.224, 23.551], [6.263, 4.89, 22.453], [6.414, 5.661, 18.606], [4.514, 8.728, 21.966], [4.444, 4.954, 18.662], [2.853, 7.438, 20.068], [7.792, 8.606, 19.773], [1.068, 4.582, 18.222], [4.52, 2.112, 18.109], [3.039, 3.728, 16.345], [8.014, 7.476, 23.549], [8.222, 6.958, 18.66], [9.758, 3.516, 23.927], [1.141, 8.689, 19.871], [2.675, 5.971, 18.73], [1.009, 7.477, 23.55], [2.629, 4.636, 20.351], [9.76, 6.324, 23.978], [9.763, 10.138, 22.451], [9.763, 1.073, 23.978], [1.01, 6.004, 22.162], [4.499, 8.633, 19.752], [7.6, 9.633, 18.114], [0.966, 1.906, 18.183], [1.008, 3.196, 19.837], [2.763, 3.518, 23.928], [1.012, 2.223, 23.555], [0.391, 3.956, 12.175], [2.611, 5.837, 14.264], [7.593, 7.422, 12.716], [6.152, 0.94, 16.359], [7.858, 9.616, 15.727], [8.801, 3.571, 11.616], [9.072, 7.505, 14.598], [6.154, 4.844, 16.718], [4.498, 10.066, 18.37], [9.602, 5.596, 16.432], [4.481, 9.178, 13.389], [6.078, 7.358, 19.805], [4.426, 1.993, 15.688], [3.268, 8.636, 15.368], [2.832, 0.887, 16.399], [1.349, 10.161, 14.93], [1.43, 4.616, 15.748], [9.988, 4.927, 14.071], [7.366, 5.608, 14.562], [6.556, 7.678, 9.759]]}, "structure_after_r2SCAN": {"cell_angstrom": [10.5, 10.5, 29.0], "elements": "O Si Si O O Si Si O O Si O O Si O O O O O Si O O O O O O O O O Si O O Si O O O Si Si O O O Si O O O Si O O Si O O Si Si Si O Si O O O O Si O O Si Si Si O Si Si O O O O Hf Hf O Hf Hf O O O Hf Hf O O O O O O O O O O Hf O O O Hf Hf Hf O O O O O O Hf O Hf O O O O O O O O O Hf Hf Hf O O O Hf O O O Hf O O Hf Hf Hf O O Hf O O Hf O O Hf O Hf Ce O Sr O Sr O O O O O Ce O Ce O O Sr Ce O O Sr", "tags": "10001011111010010011000010101010111011110000100001011100011010100010011012111211221212221212222112122111222112121122222121111112121121222211112211111111111111111111", "positions_angstrom": [[0.044, 10.422, 9.927], [2.773, 7.508, 5.903], [5.548, 6.995, 6.707], [3.584, 1.217, 7.648], [2.447, 0.77, 10.016], [3.217, 6.475, 8.413], [10.153, 6.567, 9.97], [7.922, 1.566, 18.326], [5.014, 0.729, 9.954], [6.395, 0.215, 10.647], [0.605, 2.043, 11.375], [2.497, 7.604, 7.502], [3.236, 4.565, 13.545], [8.548, 8.969, 5.745], [0.393, 4.509, 6.482], [4.808, 6.668, 15.335], [6.854, 7.806, 7.219], [10.115, 5.268, 8.844], [3.701, 1.406, 9.281], [6.163, 9.354, 11.414], [9.142, 8.653, 8.315], [6.147, 5.694, 5.945], [2.276, 0.732, 5.515], [8.913, 0.657, 7.282], [3.366, 4.835, 11.929], [10.33, 0.14, 5.138], [1.452, 10.175, 12.334], [8.212, 4.478, 7.189], [1.158, 0.542, 11.035], [4.796, 1.503, 5.365], [8.634, 6.938, 10.417], [2.027, 4.667, 6.435], [3.105, 6.719, 9.997], [3.887, 3.011, 9.525], [5.165, 5.309, 10.092], [0.05, 9.358, 8.736], [5.254, 3.852, 9.395], [9.685, 0.139, 16.348], [7.29, 1.284, 11.493], [4.767, 4.321, 14.204], [6.69, 4.342, 6.646], [7.545, 0.778, 5.022], [4.416, 7.71, 5.751], [2.776, 3.269, 6.026], [8.852, 5.834, 14.917], [5.593, 3.934, 7.788], [2.401, 5.958, 5.467], [9.656, 5.201, 7.297], [9.346, 6.672, 6.686], [6.178, 8.793, 14.065], [8.824, 0.057, 5.75], [4.092, 6.015, 11.112], [3.556, 7.29, 16.24], [0.537, 7.874, 9.42], [1.202, 10.078, 5.843], [2.55, 5.073, 7.923], [4.798, 6.534, 8.067], [0.452, 5.843, 11.183], [6.405, 3.265, 10.294], [6.364, 1.635, 5.779], [8.412, 2.279, 9.252], [6.475, 1.238, 7.361], [7.815, 2.652, 10.752], [3.366, 1.736, 6.132], [7.773, 1.135, 8.344], [0.888, 9.844, 7.433], [5.697, 5.306, 15.21], [8.456, 7.984, 7.011], [6.737, 3.186, 5.534], [4.938, 7.064, 11.948], [7.32, 10.391, 9.312], [1.851, 8.677, 5.249], [4.297, 3.201, 19.81], [4.305, 2.122, 23.516], [2.171, 3.329, 13.657], [7.88, 2.94, 19.863], [2.578, 0.669, 18.405], [2.554, 0.974, 23.94], [2.237, 6.366, 16.659], [4.108, 7.377, 17.8], [2.552, 10.039, 22.412], [6.057, 10.038, 22.411], [2.586, 2.044, 19.958], [4.304, 3.375, 21.934], [1.023, 9.739, 18.225], [6.056, 8.665, 23.881], [9.555, 8.664, 23.892], [7.815, 8.627, 21.929], [7.838, 4.312, 18.403], [2.552, 6.226, 23.941], [4.152, 0.55, 13.901], [4.304, 0.65, 22.125], [9.552, 4.784, 22.417], [7.804, 5.903, 22.121], [6.055, 0.973, 23.939], [2.581, 9.859, 20.269], [9.519, 5.531, 18.437], [4.304, 7.372, 23.513], [9.708, 0.513, 18.255], [0.796, 8.626, 21.929], [7.807, 3.377, 21.932], [9.652, 1.924, 20.107], [6.115, 4.51, 20.287], [0.415, 6.916, 18.924], [0.803, 0.654, 22.124], [2.551, 4.786, 22.419], [4.303, 5.9, 22.126], [6.045, 0.658, 18.412], [6.015, 2.022, 19.98], [6.056, 3.414, 23.887], [6.046, 9.802, 20.266], [7.806, 0.653, 22.12], [9.515, 9.487, 20.039], [9.627, 4.53, 20.248], [0.803, 3.375, 21.937], [2.55, 8.666, 23.88], [6.054, 6.225, 23.939], [7.806, 2.12, 23.514], [6.054, 4.787, 22.416], [6.203, 5.582, 18.578], [4.305, 8.625, 21.929], [4.24, 4.847, 18.629], [2.664, 7.347, 20.012], [7.602, 8.496, 19.753], [0.873, 4.484, 18.155], [4.336, 2.01, 18.084], [2.886, 3.628, 16.25], [7.806, 7.372, 23.512], [8.035, 6.875, 18.609], [9.55, 3.412, 23.89], [0.941, 8.588, 19.834], [2.476, 5.87, 18.703], [0.801, 7.374, 23.513], [2.41, 4.545, 20.305], [9.551, 6.221, 23.941], [9.554, 10.034, 22.414], [9.554, 0.969, 23.942], [0.802, 5.901, 22.125], [4.306, 8.541, 19.721], [7.449, 9.555, 18.117], [0.767, 1.806, 18.166], [0.805, 3.097, 19.802], [2.554, 3.415, 23.892], [0.803, 2.12, 23.519], [0.332, 3.975, 12.155], [2.403, 5.764, 14.193], [7.521, 7.368, 12.692], [5.988, 0.812, 16.36], [7.69, 9.509, 15.752], [8.736, 3.601, 11.602], [8.943, 7.403, 14.594], [5.949, 4.765, 16.671], [4.301, 9.965, 18.332], [9.433, 5.466, 16.392], [4.373, 9.104, 13.396], [5.888, 7.265, 19.777], [4.296, 1.89, 15.692], [3.121, 8.554, 15.341], [2.64, 0.809, 16.36], [1.153, 10.044, 14.959], [1.249, 4.531, 15.733], [9.831, 4.853, 14.021], [7.207, 5.52, 14.532], [6.505, 7.692, 9.748]]}, "run_times": ["melt and quench of 2 cells with the learned potential PET-MAD, 64 runs (164 atoms): 2,319 to 6,924 s each on 4 vCPUs (AMD EPYC, Intel Xeon).", "r²SCAN relaxation, 128 runs (164 atoms): 512 to 8,379 s each on 16 vCPUs (AMD EPYC, Intel Xeon).", "HSE06 single point, 4 runs (164 atoms): 915 to 1,430 s each on 16 vCPUs (Intel Xeon)."]}